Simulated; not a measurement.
{"property": "adsorption energy", "adsorbate": "SiH2(NEt2)2", "adsorbate_name": "bis(diethylamino)silane", "adsorbate_formula": "C8H22N2Si", "surface": "bare bixbyite In₂O₃(111)", "series": ["Adsorption of the disubstituted silanes, SiH2X2, on bare bixbyite In₂O₃(111), changing the group X", "Adsorption of SiH2(NEt2)2 on bare oxides, changing the oxide", "Adsorption of SiH2(NEt2)2 on bixbyite In₂O₃(111), changing how the surface is ended"], "definition": "The energy of the slab with one adsorbate, less those of the relaxed clean slab and the free adsorbate, so that a negative one means binding. It has no zero-point, thermal or spin–orbit term.", "method": "Plane-wave PAW DFT, with a dipole correction and Gaussian smearing of 0.01 eV, extrapolated to none. r²SCAN+rVV10 relaxed the slabs at a cutoff of 570 eV with the Γ point. rev-vdW-DF2, RPBE-D3, HSE06-D3 and ωB97M-V are self-consistent single points on those structures, at 510 eV (570 for ωB97M-V). D3 is the dftd3 library's, with zero damping for RPBE and Becke–Johnson damping for HSE06. The free adsorbate is in a box, at Γ, relaxed from a conformer that the learned potential OrbMol chose. The DFT code's cutoffs are the middle of a smooth edge, and its single points have its search for lower electronic states. The slab's runs have no spin, and that with the adsorbate was tested for a magnetic state.", "slab": "The slab was cut from the bulk crystal, with 3 trilayers, of which the lowest is held. Its back is bare and relaxed. Its cell has 72 O and 48 In, and one adsorbate on one side, which is 0.56 per nm².", "search": "The learned potential PET-MAD with D3 and another learned potential proposed poses from 240 starts and 48 further moves. DFT took a few steps in 13 trials, and went on to relax 3. The search was for the whole molecule, and didn't look for its reactions, whose products may lie much lower. Starts were put in contact, so a barrier may lie between the gas and a structure here.", "known_errors": "Against 25 measured energies of small molecules on bare MgO, TiO₂ and ZnO, r²SCAN+rVV10 passed our check. It missed them by 0.12 eV on average (20% of their mean), always binding too strongly, and changes between like cases by 0.08 eV (23%). The other methods' errors in the energies were 9% in rev-vdW-DF2, 17% in RPBE-D3, 24% in HSE06-D3 and 19% in ωB97M-V. None of those adsorbates had Si, so this case counts as unchecked. In 76 adsorptions of molecules on silicon and, less often, its oxide and nitride, mostly weak ones, the mean differences from our values corrected to CCSD(T) were 8% (0.05 eV) for r²SCAN+rVV10, 10% for rev-vdW-DF2, 12% for ωB97M-V, 15% for RPBE-D3 and 17% for HSE06-D3. In 70 random cases, two searches that were at least as thorough as this one differed by over 0.05 eV in five (by up to 1.2 eV, or about 50%), and in a sixth only one of them found a minimum with the molecule whole. So a lower structure is missed in a few per cent or more. In 25 cases, 1.3 to 2 times the area moved the energy by 0.02 eV on average (1%), and 0.19 at most. In 27 cases on nine crystalline faces, a slab half as thick again moved it by 0.01 eV on average (1%) and 0.08 at most, but on rutile TiO₂(110) the thickness moved it by up to 0.3 eV (12%).", "doubts": ["Some of these results are doubtful; see the notes after them."], "adsorption_energy_eV": {"r²SCAN+rVV10": -2.18, "rev-vdW-DF2": -1.59, "RPBE-D3": -1.43, "HSE06-D3": -2.24, "ωB97M-V": -2.27}, "agreement": "The 5 functionals agree on the sign. They span 0.84 eV, or 39% of r²SCAN+rVV10's value.", "lower_product_from_another_start": {"about": "So in r²SCAN+rVV10 the whole adsorbate is at best metastable. The barrier to this wasn't calculated and may be high, and other products may lie lower.", "mesh": "This state may have a partly filled band, so it and the clean slab also had single points with a Γ-centred 3×3 mesh. Those raise its energy in r²SCAN+rVV10 by 0.85 eV (24% of the first value), and give the values here. A rise from filling a band belongs to this coverage, and would be smaller for a more dilute adsorbate.", "binding": "It is split into C8H21N2Si (bonded to the surface's O) and H (bonded to the surface's O). Within the adsorbate 1 Si–H bond opened.", "energy_from_the_same_zero_eV": {"r²SCAN+rVV10": -2.67, "rev-vdW-DF2": -2.76, "RPBE-D3": -2.55, "HSE06-D3": null, "ωB97M-V": null}, "why_null": {"HSE06-D3": "It was run only on the first mesh, which is too coarse for this state.", "ωB97M-V": "This state may have a partly filled band, which a hybrid with full exchange at long range doesn't suit."}, "the_same_on_the_first_mesh_which_is_too_coarse_eV": {"r²SCAN+rVV10": -3.53, "rev-vdW-DF2": -3.63, "RPBE-D3": -3.41, "HSE06-D3": -3.46, "ωB97M-V": null}}, "log10_of_the_desorption_rate_per_s": {"about": "Only an estimate, which takes the binding energy for the barrier. Its prefactor of 1e16 per second is assumed, and could be off by two or three powers of ten. Each 0.1 eV of error in the energy is about another, and r²SCAN+rVV10 mostly binds too strongly, so the true rate is probably higher, and may lie outside the range. A reaction may come first.", "150 °C": {"r²SCAN+rVV10": -10, "range_over_the_functionals": [-11, -1]}, "300 °C": {"r²SCAN+rVV10": -3, "range_over_the_functionals": [-4, 3]}}, "in_r²SCAN+rVV10": {"geometry": {"about": "A bond here is a distance within 0.4 Å of the sum of two covalent radii, or 0.3 Å with H.", "binding": "Its Si is bonded to 1 O of the surface; 2 of its N are each bonded to 1 In of the surface.", "bonds_to_the_surface": {"adsorbate Si (which had bonds to 2 H and 2 N) to surface O (which had bonds to 3 In)": {"ang": [1.73], "bond_index_ICOBI": [0.68]}, "adsorbate N (which had bonds to 2 C and 1 Si) to surface In (which had bonds to 5 O)": {"ang": [2.28, 2.29], "bond_index_ICOBI": [0.41, 0.43]}}, "height_of_its_lowest_N_over_the_outermost_O_ang": 1.02, "its_most_changed_bonds_free_and_adsorbed_ang": {"Si–N": [[1.713, 1.938], [1.711, 1.929]], "C–N": [[1.457, 1.486], [1.455, 1.478], [1.455, 1.474], [1.458, 1.476]], "Si–H": [[1.489, 1.506], [1.491, 1.487]]}, "largest_move_in_the_slab_but_for_H_ang": {"O": 0.41}, "shortest_distance_to_its_periodic_images_ang": 5.21}, "parts_of_the_energy_eV": {"straining_the_slab": 1.08, "straining_the_adsorbate": 3.7, "between_its_periodic_images_without_the_slab": 0.0, "joining_the_two_in_those_shapes": -6.96}, "rVV10's_term_within_the_whole_eV": -0.95, "bader_charges_e": {"net_on_the_adsorbate's_atoms": 0.3, "at_its_closest_bonds_before_and_after": {"adsorbate Si (which had bonds to 2 H and 2 N)": [3.02, 3.02], "surface O (which had bonds to 3 In)": [-1.23, -1.49], "adsorbate N (which had bonds to 2 C and 1 Si)": [-1.55, -1.35], "surface In (which had bonds to 5 O)": [1.9, 1.91]}}, "dipole_of_the_free_adsorbate_debye": 1.08, "shift_of_the_vacuum_level_on_adsorption_eV": -0.56, "other_relaxed_structures_on_the_first_mesh": [{"binding": "Its Si is bonded to 1 O of the surface; 1 of its N is bonded to 1 In of the surface; 1 of its H is bonded to 1 In of the surface.", "closest_bonds": ["adsorbate Si (which had bonds to 2 H and 2 N) to surface O (which had bonds to 3 In), 1.73 Å", "adsorbate N (which had bonds to 2 C and 1 Si) to surface In (which had bonds to 5 O), 2.37 Å"], "energy_from_the_same_zero_eV": -2.03}], "structure": {"about": "In Å, from the slab's nearest atom, with z along the outward normal.", "cell_ang": [[14.324, 0.0, 0.0], [-7.162, 12.405, 0.0], [0.0, 0.0, 32.0]], "adsorbate": ["Si 0.18 1.04 1.37", "H 0.38 2.53 1.28", "H 0.17 0.34 2.69", "C 2.77 2.37 3.15", "C 2.82 2.14 1.65", "N 2.10 0.95 1.17", "C 2.62 -0.30 1.78", "C 4.12 -0.50 1.68", "H 1.74 2.44 3.51", "H 3.26 1.56 3.70", "H 3.29 3.30 3.41", "H 2.37 3.01 1.15", "H 3.86 2.11 1.31", "H 2.33 -0.32 2.84", "H 2.10 -1.14 1.32", "H 4.69 0.21 2.28", "H 4.46 -0.39 0.64", "H 4.39 -1.50 2.01", "C -1.79 3.28 3.12", "C -2.06 2.83 1.69", "N -1.72 1.43 1.38", "C -2.42 0.47 2.27", "C -3.92 0.64 2.46", "H -0.74 3.14 3.37", "H -2.39 2.73 3.84", "H -2.02 4.34 3.22", "H -3.13 3.00 1.46", "H -1.49 3.47 1.01", "H -2.21 -0.53 1.87", "H -1.94 0.51 3.25", "H -4.20 1.65 2.76", "H -4.48 0.37 1.57", "H -4.25 -0.03 3.25"], "nearest_atoms_of_the_slab": ["O 0.00 0.00 0.00", "In -1.77 1.03 -0.87", "In 1.79 0.97 -1.10", "O 2.05 -3.12 0.14", "O 5.19 -0.92 -1.54", "O -3.51 -0.20 -0.51", "In -5.06 1.23 -0.78", "In 5.71 1.14 -1.04", "In 3.78 -2.40 -0.86", "O 0.10 2.42 -1.32", "In -3.73 4.37 -0.82", "O 3.66 1.87 -1.43", "O 5.81 3.13 -0.36", "O -5.45 3.21 -0.19", "O 2.24 -1.07 -1.65", "In 0.23 4.50 -1.19", "In 0.46 -2.17 -0.96", "O -3.25 2.41 -1.53", "O -6.86 0.16 -0.34", "In 4.11 4.00 -1.23", "O -1.85 4.95 -1.71", "O 5.63 -3.30 -0.23", "O 2.35 5.12 -1.22", "O -1.43 -2.80 -0.27", "In 7.13 -1.93 -0.75", "In -3.43 -2.27 -0.78", "O -3.48 6.22 0.14", "O 0.10 6.43 -0.36"]}}, "orbital_levels_from_the_vacuum_eV": {"about": "A thin slab's edges differ from a thick crystal's, and may be those of either face. An empty level within 1.2 eV of the vacuum is left out.", "r²SCAN+rVV10": {"clean_slab_over_the_whole_zone": {"highest_filled": -6.5, "lowest_empty": -5.09}, "free_adsorbate": {"highest_filled": -4.99}, "with_the_adsorbate_on_the_mesh": {"highest_filled": -5.79, "lowest_empty": -4.47, "shares_of_those_on_the_adsorbate": [0.77, 0.04]}}, "HSE06": {"clean_slab_over_the_whole_zone": {"highest_filled": -7.18, "lowest_empty": -4.79}, "free_adsorbate": {"highest_filled": -5.65}, "with_the_adsorbate_on_the_mesh": {"highest_filled": -6.35, "lowest_empty": -4.22, "shares_of_those_on_the_adsorbate": [0.81, 0.03]}}}, "notes_on_the_results": {"doubts": ["In the product from another start the highest filled level lies on the slab, and in HSE06 is 1.9 eV above that of the clean one, when both are counted from the vacuum on the slab's far side. That is close to the clean one's gap on the relaxations' mesh (2.4 eV), given that a transfer of charge also shifts the bands. So electrons have probably gone into the slab's conduction band. That energy may then depend more than usual on the coverage and the functional, and a self-trapped state, which could be lower, wasn't searched for."]}, "runs_below": "They are those on the slab with its adsorbate, and any that ran out of memory. The references' had like inputs, and are left out with their warnings. The first steps were stopped after six on purpose, which the DFT code can call a failure.", "run_times": ["relaxations with a learned potential, and not DFT (153 atoms): 65 s on one shared H100.", "search for poses with the learned potential PET-MAD-S 1.6.0 and D3 (153 atoms): 1,583 s on 16 vCPUs (Intel Xeon).", "r²SCAN+rVV10 first steps from several poses in the DFT code, 4 runs (153 atoms): 461 to 2,937 s each on 8 vCPUs (Intel Xeon).", "r²SCAN+rVV10 relaxation, 3 runs (153 atoms): 131 to 652 s each on 8 vCPUs (AMD EPYC, Intel Xeon).", "r²SCAN+rVV10 single point, 4 runs (153 atoms): 97 to 374 s each on 16 vCPUs (AMD EPYC, Intel Xeon).", "rev-vdW-DF2 and RPBE single points, 2 runs (153 atoms): 90 to 154 s each on 8 vCPUs (Intel Xeon).", "HSE06 single point, 2 runs (153 atoms): 665 to 1,045 s each on 8 vCPUs (AMD EPYC, Intel Xeon).", "run in the DFT code that needed more memory, 2 runs: 427 to 648 s each on 8 vCPUs (Intel Xeon).", "ωB97M-V single point, 2 runs (153 atoms): 1,365 to 2,577 s each on 16 vCPUs (AMD EPYC, Intel Xeon).", "rev-vdW-DF2 single point (153 atoms): 101 s on 16 vCPUs (AMD EPYC).", "RPBE single point (153 atoms): 188 s on 16 vCPUs (Intel Xeon)."]}